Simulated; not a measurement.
{"formula": "HgS", "space_group": "Pmn2_1", "property": "Bader charges", "method": {"name": "r²SCAN+rVV10, with Bader's analysis of the density", "program": "our DFT code", "known_error": "In our tests on over 100 crystals, our DFT code's and VASP's mean charges of an element differed by 0.01 e in the median, and by about 0.3 e at most, in perchlorates, where our DFT code's match a calculation with all the electrons."}, "notes": ["Sites are numbered by element in the order of the structure's list, and are given only where an element's atoms differ by 0.05 e or more.", "A Bader charge is not an oxidation state: in a salt it's usually smaller, and in an alloy it also counts how the atoms share the space.", "Our own script averages the atoms' charges, and gives any maximum of the density on a bond between two like atoms of a non-metal or metalloid to those atoms.", "The values leave out spin–orbit coupling.", "The remaining notes are on the crystal's structure and ground state.", "Without spin–orbit coupling, a narrow gap in r²SCAN+rVV10 of a compound of Sb, Te, Hg or Tl can be too wide as well as too narrow."], "caution": "The crystal's structure or ground state is in some doubt; see the notes after the results.", "values": {"mean_charges_e": {"Hg": 0.59, "S": -0.59}, "charges_of_unlike_sites_e": {"S1": -0.55, "S2": -0.61}, "mean_basin_volumes_Å3": {"Hg": 22.9, "S": 24.6}}, "structure": {"cell": {"a": 11.382, "b": 3.986, "c": 6.278}, "sites": [["Hg", "2a", 0, -0.0986, 0], ["Hg", "4b", 0.1738, 0.2445, 0.4045], ["S", "2a", 0, 0.6007, 0.3512], ["S", "4b", 0.1759, 0.1744, -0.163]], "relaxed_in": "r²SCAN+rVV10", "starting_structure": "a calculated one from the Alexandria database"}, "ground_state": {"method": "r²SCAN+rVV10", "program": "our DFT code", "energy_above_hull_meV_per_atom": 82, "magnetic_order": "none"}, "notes_on_the_results": {"notes": ["The remaining notes are on the crystal's structure and ground state.", "The crystal's relaxation moved far from the starting structure.", "The crystal's strongest bonds, judged by their lengths, formed chains before its relaxation, and now form a three-dimensional network.", "The crystal lies 82 meV per atom above another structure of this formula, a measured one (COD 9012082) in space group P3_221."]}, "run_times": {"this_property": ["Our DFT code, r²SCAN+rVV10 single point with Bader charges (12 atoms, 140 k-points): 44 s on 4 vCPUs (AMD EPYC)."]}}